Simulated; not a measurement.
{"formula": "La2Pd2Sn", "space_group": "P4/mbm", "property": "Bader charges", "method": {"name": "r²SCAN, with Bader's analysis of the density", "program": "our DFT code", "known_error": "In our tests on over 100 crystals, our DFT code's and VASP's mean charges of an element differed by 0.01 e in the median, and by about 0.3 e at most, in perchlorates, where our DFT code's match a calculation with all the electrons."}, "notes": ["A Bader charge is not an oxidation state: in a salt it's usually smaller, and in an alloy it also counts how the atoms share the space.", "Our own script averages the atoms' charges, and gives any maximum of the density on a bond between two like atoms of a non-metal or metalloid to those atoms.", "Electrons between the atoms, as in an electride, count as an atom's unless the density has a maximum there.", "The values leave out spin–orbit coupling."], "values": {"mean_charges_e": {"La": 1.46, "Pd": -1.11, "Sn": -0.71}, "mean_basin_volumes_Å3": {"La": 22.1, "Pd": 24.3, "Sn": 31.2}}, "structure": {"cell": {"a": 7.899, "c": 3.972}, "sites": [["La", "4g", 0.1796, 0.6796, 0], ["Pd", "4h", 0.374, 0.874, 0.5], ["Sn", "2b", 0, 0, 0.5]], "relaxed_in": "r²SCAN", "starting_structure": "a calculated one from the Open Quantum Materials Database"}, "ground_state": {"method": "r²SCAN", "program": "our DFT code", "energy_above_hull_meV_per_atom": 0, "magnetic_order": "none"}, "run_times": {"this_property": ["Our DFT code, r²SCAN single point with Bader charges (10 atoms, 350 k-points): 32 s on 4 vCPUs (AMD EPYC)."]}}